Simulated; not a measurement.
{"formula": "GdPdBi", "space_group": "F-43m", "property": "the elastic constants, and the bulk, shear and Young's moduli", "method": {"name": "small strains, starting from the crystal as relaxed in rVV10", "program": "VASP 6.6.1", "run_in": "rVV10", "as_run": ["VASP strained the relaxed crystal, in rVV10."], "in_general": "The cell is strained slightly along each independent direction, its atoms are relaxed, and the elastic constants are read from the stresses, in the ground state's own method and magnetic order. The moduli are Hill's means for a dense polycrystal at 0 K. They say how a perfect crystal gives at first, and nothing of when it yields or breaks. Our DFT code, VASP or ABINIT gives the forces and stresses, and our own scripts fit the constants to them. Outside our DFT code they also relax the atoms, and they correct VASP's stress for its cutoff."}, "notes": ["VASP strained the relaxed crystal, in rVV10."], "structure": {"cell": {"a": 6.83}, "sites": [["Gd", "4a", 0, 0, 0], ["Pd", "4c", 0.25, 0.25, 0.25], ["Bi", "4b", 0.5, 0.5, 0.5]], "relaxed_in": "rVV10", "starting_structure": "a calculated one from the Materials Project"}, "values": {"bulk_modulus_in_GPa": 74, "shear_modulus_in_GPa": 32, "Young's_modulus_in_GPa": 84}, "notes_on_the_results": {"notes": ["Elastic constants in GPa (atoms relaxed under strains of about 2%, averaged over magnetic domains): C₁₁ = 116, C₁₂ = 52.5, C₄₄ = 32.8.", "A polycrystal, by Hill's mean: bulk modulus 73.5 GPa, shear modulus 32.3 GPa, Young's modulus 84.4 GPa, Poisson's ratio 0.31."]}, "run_times": {"this_calculation": ["The learned potential PET-OMat, finite-difference Hessian to precondition DFT's relaxation, 5 runs (6 atoms): 7 to 10 s each on 4 vCPUs (AMD EPYC), summing to 45 s.", "VASP, rVV10 relaxation in a fixed cell for the elastic constants, 5 runs (6 atoms, 14×14×14 k-mesh, spin-polarised): from 25 min (2 steps) to 3.0 h (3 steps) on 16 vCPUs, summing to 10 h.", "Together these used 164 vCPU-hours."]}}